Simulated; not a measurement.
{"formula": "GdPt2InSi", "space_group": "P4/nmm", "property": "plasma frequency and Fermi velocity", "method": {"name": "r²SCAN", "program": "The DFT code and BoltzTraP2 26.3.1", "known_error": "In our tests on 28 metals, its plasma frequencies missed the measured ones by 13% in the median and were mostly too high, most of all in the magnets Fe and FeSn, at 1.7 and 2.6 times the measured."}, "notes": ["BoltzTraP2 interpolated the bands from 4464 irreducible k-points. The sums over the Fermi surface are at 300 K, without spin–orbit coupling. The plasma frequency is Drude's, unscreened. All electrons are taken to have one mean free path λ, which isn't calculated. Correlations that make electrons heavier are left out.", "These are the figures of the magnetic order that is given, and can change much with that order.", "The remaining notes are on the crystal's structure and ground state.", "r²SCAN can choose the wrong magnetic order in a metal."], "values": {"plasma_frequency_eV": 4.56, "rms_fermi_velocity_1e5_m_per_s": 5.21, "resistivity_times_mean_free_path_1e-16_ohm_m2": 13.0, "lowest_plasma_frequency_eV": 3.82, "highest_plasma_frequency_eV": 4.89, "resistivity_times_mean_free_path_along_best_axis_1e-16_ohm_m2": 11.2, "resistivity_times_mean_free_path_along_worst_axis_1e-16_ohm_m2": 19.1}, "structure": {"origin_choice": 2, "cell": {"a": 4.208, "c": 10.887}, "sites": [["Gd", "2c", 0.25, 0.25, 0.2338], ["Pt", "2a", 0.75, 0.25, 0], ["Pt", "2c", 0.25, 0.25, 0.6698], ["In", "2b", 0.75, 0.25, 0.5], ["Si", "2c", 0.25, 0.25, 0.8822]], "relaxed_in": "r²SCAN", "starting_structure": "a calculated one from the Open Quantum Materials Database"}, "ground_state": {"method": "r²SCAN", "program": "dft", "energy_above_hull_meV_per_atom": 0, "magnetic_order": "antiferromagnetic"}, "notes_on_the_results": {"notes": ["The plasma frequency is 4.89 eV in the ab plane and 3.82 along c, with a root mean square of 4.56. On their own k-mesh, these sums have 0.57 states per eV and atom at the Fermi level.", "The resistivity times λ is 11.2 × 10⁻¹⁶ Ω m² in the ab plane and 19.1 along c, with a harmonic mean of 13.0."]}, "run_times": {"this_property": ["r²SCAN single point with band energies, 28 runs (20 atoms, 216 k-points, spin-polarised): from 52 s (bands at 50 k-points) to 4.5 min (bands at 252 k-points) on 16 vCPUs, summing to 64 min.", "BoltzTraP2, band interpolation and Boltzmann transport, 5 runs (20 atoms, 20 bands): from 3 s (50 irreducible k-points) to 21 s (1,650 irreducible k-points) on 4 vCPUs (AMD EPYC), summing to 40 s.", "BoltzTraP2, band interpolation and Boltzmann transport (20 atoms, 20 bands, 4,464 irreducible k-points): 71 s on 32 vCPUs (AMD EPYC).", "Together these used 18 vCPU-hours."]}}